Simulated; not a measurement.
{"material": "amorphous Ta₅₈Ga₄₂ oxide", "nominal_atomic_percent": {"Ga": 13.64, "O": 67.53, "Ta": 18.83}, "how_its_cells_were_made": "The learned potential PET-MAD-S 1.6 cooled 6 melts of about 98 atoms (starting temperature 4000 to 4300 K) at 88 to 95 K/ps, with its pressure corrected to DFT's, to 45% of their starting temperature, and then to 300 K in a few ps. VASP, in r²SCAN+rVV10 without spin, then relaxed each glass's atoms and volume at 0 K. Springs kept the hot anions from pairing. So fast a quench leaves more disorder than a real glass has, and the composition may really crystallise or unmix.", "cell": "Number 3 of 6. One cell's values scatter about the glass's.", "atoms_in_the_cell": {"Ga": 13, "O": 67, "Ta": 19}, "structure": {"method": "A learned potential's quench, last relaxed in r²SCAN+rVV10 by our DFT code.", "cubic_cell_side_angstrom": 11.009, "positions_angstrom": {"Ga": [[2.76, 7.23, 1.66], [5.43, 10.55, 9.38], [0.64, 2.95, 4.8], [3.83, 1.92, 7.4], [1.64, 2.55, 1.7], [4.4, 7.48, 9.84], [9.84, 9.07, 10.85], [8.89, 2.21, 3.03], [9.86, 3.15, 7.28], [7.48, 4.88, 3.77], [2.9, 6.91, 4.27], [3.49, 2.52, 10.36], [5.14, 9.37, 2.99]], "O": [[1.9, 7.49, 5.61], [1.64, 6.41, 2.91], [6.75, 4.79, 1.09], [0.4, 9.63, 3.98], [10.1, 0.83, 2.86], [4.1, 5.82, 1.55], [10.37, 2.28, 5.81], [7.79, 5.96, 8.54], [4.92, 1.72, 4.37], [1.96, 9.34, 9.54], [6.16, 0.05, 0.13], [9.74, 6.69, 2.86], [1.71, 9.11, 1.45], [1.72, 9.95, 6.63], [0.2, 0.26, 8.73], [2.8, 7.18, 10.85], [0.51, 4.89, 4.82], [4.37, 9.26, 10.43], [5.73, 10.18, 4.53], [8.15, 7.14, 0.39], [6.76, 8.97, 2.24], [10.4, 7.26, 5.44], [3.66, 5.35, 4.87], [3.94, 3.53, 6.34], [1.04, 5.48, 9.47], [5.01, 2.71, 0.5], [8.06, 2.92, 7.47], [3.35, 3.35, 2.51], [4.25, 3.06, 8.83], [6.17, 1.35, 9.13], [5.21, 6.84, 6.34], [4.15, 10.44, 1.85], [0.48, 3.26, 2.95], [0.56, 7.59, 7.73], [9.63, 9.12, 1.75], [2.09, 3.4, 0.09], [4.01, 0.02, 8.17], [3.83, 8.01, 3.09], [7.72, 1.61, 4.33], [9.33, 4.85, 10.43], [9.07, 4.07, 3.25], [1.66, 0.65, 1.84], [7.85, 7.92, 6.61], [0.28, 5.07, 1.14], [10.85, 2.43, 0.45], [3.44, 6.79, 8.39], [5.79, 6.44, 10.19], [2.06, 1.64, 7.57], [7.17, 6.55, 3.17], [5.73, 4.11, 3.5], [7.61, 5.12, 5.58], [7.56, 10.97, 6.63], [5.64, 1.78, 6.75], [9.91, 9.66, 6.61], [2.03, 5.14, 7.03], [5.67, 4.8, 7.64], [10.64, 2.87, 8.98], [9.02, 9.46, 9.3], [6.43, 9.32, 8.49], [7.75, 2.06, 1.61], [10.76, 10.69, 0.26], [10.98, 7.7, 10.57], [2.82, 0.76, 10.4], [6.97, 3.6, 9.91], [8.52, 1.23, 10.11], [10.14, 4.96, 7.25], [2.3, 2.27, 4.73]], "Ta": [[6.97, 6.26, 6.85], [3.91, 5.48, 6.91], [0.33, 8.9, 5.74], [0.06, 4.23, 10.45], [6.42, 0.73, 5.25], [2.02, 10.86, 8.2], [6.82, 1.74, 0.05], [8.13, 9.49, 7.63], [10.93, 5.31, 2.95], [0.42, 6.0, 6.49], [5.04, 4.3, 1.72], [2.95, 10.21, 0.5], [8.15, 7.75, 2.15], [3.86, 3.21, 4.42], [6.39, 2.99, 8.16], [10.33, 1.2, 10.09], [7.45, 5.56, 10.4], [1.38, 7.41, 9.45], [0.15, 10.47, 2.28]]}}, "density": {"method": "The volume that VASP's r²SCAN+rVV10 gave after the learned potential's quench.", "known_error": "It was 4% from the measured density (root mean square) in 45 oxide glasses and dense films.", "g_per_cm3": 6.74}, "thermal_conductivity": {"method": "Calculated by the harmonic theory of Allen and Feldman, in r²SCAN+rVV10 without spin, by our plane-wave PAW DFT code. That relaxed the cell's atoms again at its volume, to 0.003 eV/Å, and found its force constants by perturbation theory, at 500 eV and Γ. They were interpolated to 4×4×4 wavevectors, with the long-ranged forces of the Born charges. A mode's diffusivity sums its couplings to the others by the heat flux, and we gave that sum's delta function a Gaussian's standard deviation of 1.1 meV, which is four spacings of the lower half of the modes. The modes have Bose–Einstein statistics, and the structure is frozen at every temperature. Anharmonicity, the long free paths of sound waves, any electrons' heat and a film's interfaces are left out.", "known_error": "It usually reads low, and it failed its check on films. For about 55 bulk oxide glasses at room temperature, it gave a median 0.8 of the measured value, and 0.65 to 1.1 for eight in ten. About a quarter of those were measured as diffusivities, which we multiplied by our own heat capacities. For 19 oxide and nitride films the median was 0.8 too, but that range was 0.5 to 1.6, and it predicted the changes between one laboratory's films no better than assuming none. In–Zn and In–Ga–Zn oxides read 0.45 to 0.75, and no oxide of Hf or Zr could be checked. Other temperatures are nearly unchecked, and the cold values can be much lower still, as Si₃N₄'s was at 100 K.", "at_300_k_w_per_m_k": 0.688, "along_x_y_and_z_at_300_k_w_per_m_k": [0.675, 0.667, 0.721], "by_temperature_w_per_m_k": {"100 K": 0.363, "150 K": 0.487, "200 K": 0.574, "250 K": 0.639, "300 K": 0.688, "400 K": 0.754, "500 K": 0.793, "600 K": 0.818}}, "dielectric_response": {"method": "Perturbation theory in r²SCAN+rVV10 by our DFT code, on a shifted 2×2×2 mesh, with the ions' part from the harmonic modes at Γ. One soft mode can dominate that part in a cell.", "known_error": "These weren't themselves checked against measurements. In 356 oxide cells both constants were a median 2% above those of a method in VASP, whose static constant erred by about 25% against measured oxides. That one was 1.6 to 1.8 times too high for five of nine films with much La or Zr, and only 0.4 to 0.6 of the four highest measured constants, those of Nb₂O₅, SrTa₂O₆, LaLuO₃ and a bismuth borate.", "electronic_dielectric_constant": 3.95, "static_dielectric_constant": 16.3, "mean_born_charges_e": {"Ga": 3.28, "O": -2.31, "Ta": 5.91}}, "run_times": ["r²SCAN+rVV10 relaxation, perturbation theory with a field and Allen–Feldman sums in our DFT code (99 atoms): 672 s on 16 vCPUs (AMD EPYC)."]}